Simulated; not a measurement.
{"formula": "LaIrGa5", "space_group": "P4/mmm", "property": "optical response and colour of a metal", "method": {"name": "r²SCAN", "program": "dft", "known_error": "In our tests on 21 metals, its reflectance near 633 nm missed the measured one by 4 percentage points in the median, but by 19 to 28 in copper, TiN and AuAl₂, and in an earlier test by 38 in VN."}, "notes": ["The spectrum is that of independent particles, without local fields or spin–orbit coupling. The free electrons' damping isn't calculated, but taken as 0.1 eV. The transitions between bands are smeared by 0.1 eV, and their lifetimes, which would smooth peaks and dips, are left out.", "A reflectance is a flat surface's at normal incidence, and the colour is that of its mirror reflection in daylight. They and ε are means over polarisations. The film is free-standing and has that mean ε, and the sunlight is AM1.5G. The sphere is far smaller than the wavelength, and a value for a range is a mean over photon energy.", "r²SCAN misplaces the f levels of La, so the transitions from or to them are unreliable.", "The lowest plasmon is taken as the first energy at which ε₁ rises through zero with an ε₂ under 2, or under 5 if that zero is sharp. The strongest peak of energy loss can lie far higher. Over 8 eV ε₁ often grazes zero, so the plasmon can be many eV wide, and another zero could have counted. Its energy hasn't been tested against measurement."], "structure": {"cell": {"a": 4.408, "c": 7.024}, "sites": [["La", "1a", 0, 0, 0], ["Ir", "1b", 0, 0, 0.5], ["Ga", "1c", 0.5, 0.5, 0], ["Ga", "4i", 0, 0.5, 0.3122]], "relaxed_in": "r²SCAN", "starting_structure": "a calculated one from the Alexandria database"}, "values": {"unscreened_plasma_energy_of_free_electrons_eV": 4.92, "least_unscreened_plasma_energy_over_polarisations_eV": 4.0, "polarisation_of_plasmon_and_onset": "across c", "lowest_plasmon_eV": 13.79, "interband_onset_eV": null, "reflectance_percent": {"450 nm": 54, "550 nm": 51, "633 nm": 59, "650 nm": 60}, "permittivity_at_633_nm": {"ε1": -3.7, "ε2": 19}, "interband_ε2": {"0.5 eV": 43, "0.75 eV": 38, "1 eV": 30, "1.25 eV": 26, "1.5 eV": 23, "2 eV": 18, "3 eV": 15, "5 eV": 8.7}, "plasmonic_quality_−ε1/ε2_at_633_nm": 0.19, "colour_CIELAB": {"L*": 78, "a*": 4, "b*": -1, "C*": 4}, "sunlight_absorbed_by_an_opaque_piece_percent": 40, "daylight_through_a_10_nm_film_percent": 25, "width_of_hyperbolic_range_eV": 0.0, "absorption_of_a_small_sphere_in_water_um2_per_um3": {"400 to 700 nm": 16, "700 to 1350 nm": 5.1}, "mean_interband_ε2_from_800_to_2500_nm": 31}, "ground_state": {"method": "r²SCAN", "program": "dft", "energy_above_hull_meV_per_atom": 64, "magnetic_order": "none"}, "notes_on_the_results": {"notes": ["The free electrons' plasma energy is 4.92 eV (5.3 across c and 4.0 along c). The plasmon is given for light polarised across c, where the crystal conducts best. That polarisation's ε₁ first rises through zero at 3.40 eV, but with an ε₂ of 9.6 that is too damped to count as a plasmon. The lowest zero that is sharp, or has little loss, is the plasmon at 13.79 eV.", "Up to 8 eV, the mean ε₂ of the transitions between bands has a local peak of 10 at 5.4 eV. For light polarised across c, the ε₂ of the transitions between bands is already over 1 at 0.3 eV, the lowest energy that is looked at, so no onset is given. A clear window, in which it stays under 1 just above the plasmon, is looked for only where the plasmon lies under 5 eV.", "At 633 nm, by axis, ε is −7.1 + 17i across c and 3.1 + 25i along c. Depending on the polarisation, it reflects 61% across c and 55% along c, a contrast of 5 points by the unrounded values.", "Between 0.5 and 5 eV, a small sphere of it in water absorbs with its most prominent peak at 4.72 eV, where its cross-section for each volume is 63 μm² per μm³ and ε is −2.7 + 5.5i for the polarisation that absorbs most. The sphere's plasmon needs ε₁ near −3.5 and a small ε₂.", "From 0.98 eV to 2.59 eV, ε₁ is negative for one polarisation and positive for another, and that is the widest of several such stretches. But to count as hyperbolic it has to be larger in size than ε₂ in both, and no such range is 0.05 eV wide. Within that stretch it comes nearest at 1.36 eV, where ε is −10 + 27i across c and 9.3 + 23i along c."]}, "run_times": {"this_property": ["r²SCAN single point with independent-particle optics (7 atoms, 432 k-points, 105 bands, k·p interpolation between the k-points): 75 s on 4 vCPUs (AMD EPYC)."]}}